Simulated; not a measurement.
{"material": "amorphous SiO₂/largely crystalline HfO₂ with an oxide layer of 50% Ga and 50% In, at 10.9×10¹⁴ cations/cm²", "family": "thinner and thicker dipole layers between amorphous silica and largely crystalline hafnia", "design": {"dopant": "In", "codopant": "Ga", "share": 50, "cations": 12}, "added_cations_1e14_per_cm2": {"Ga": 5.44, "In": 5.44}, "method": "Learned potentials made this structure. NEP89 quenched the two films, and PET-MAD relaxed them, and then, with every mass set to 25 u, melted the middle of the stack at 5000 K, held it at 3200 K for 4.5 ps, cooled it to 1400 K in 9 ps and then to 100 K, and relaxed it. r²SCAN at 500 eV (PAW, Γ point, dipole correction) then relaxed it for up to 12 steps, towards 0.12 eV/Å. Atoms tagged 0 stayed where the potentials put them, and those tagged 2 moved as one body. The undoped stacks' and crystalline oxides' values were calculated beforehand in the DFT code, with the same PAW files. A threshold shift is the vacuum step of a blank, which is the same stack with a layer of HfO₂, less this stack's. The blank's layer has as many cations as this one. What HSE06 adds to the blank is taken from a blank with eight. No cell was tested for whether bonds still join the silica to the hafnia.", "check_against_measurements": "At this dose the method failed its check. With La, Al and Y, mean shifts from the blank were 0.37 V off, where predicting no shift gives 0.29, though the three came out in the measured order. From the stack with no layer, which wasn't the check's zero, they were 0.20 V off. The measured values were interpolated or scaled from other doses, and the other elements and quantities are unchecked at this one. No measured shift was compared for Ga. No measured shift was compared for In.", "limits": "There is no silicon channel, gate metal or fixed charge, and the layer was put at the interface by hand. The potentials have no explicit long-range electrostatics. PET-MAD's energies favour large dipoles more than r²SCAN's do, so it probably exaggerates differences between layers. The slab's free faces can set its gap. The melt's height is fixed by an assumed volume for each oxide, which the added thickness mostly repeats.", "note": "This is one small glass. Its step scatters from glass to glass by 0.6 to 1.2 V, depending on the layer, so only the mean of many is a prediction. A state's shares are as the DFT code divides it among the atoms, and another division would give other shares.", "zero_of_the_shifts": "The blank only adds HfO₂ to HfO₂, which should shift nothing, yet its vacuum step lies 0.41 ± 0.05 V from that of the stack with no layer, for an unknown cause. So the zero of these shifts is unsure by about that much, and those from the blank were mostly more negative than the measured ones. This layer's mean shift is negative from the blank and positive from the stack with no layer, so the calculation doesn't show which way it moves a threshold.", "threshold_shift_of_all_cells_V": {"mean": -0.045, "standard_error": 0.074, "cells": 126, "mean_from_the_stack_with_no_layer": 0.359}, "r2SCAN": {"vacuum_step_hafnia_less_silica_eV": -1.997, "slab_gap_eV": 2.846, "highest_filled_state_shares": {"O": 0.95, "Si": 0.03, "Hf": 0.0, "Ga": 0.01, "In": 0.0}, "lowest_empty_state_shares": {"O": 0.57, "Si": 0.01, "Hf": 0.05, "Ga": 0.06, "In": 0.31}, "threshold_shift_V": 0.741, "largest_force_left_eV_per_angstrom": 0.114, "dopants": {"Ga": {"effective_coordination_number": 3.86, "oxygen_bond_angstrom": 1.842, "share_of_its_oxygens_on_Si": 0.33, "share_of_its_oxygens_on_Hf": 0.52}, "In": {"effective_coordination_number": 4.7, "oxygen_bond_angstrom": 2.127, "share_of_its_oxygens_on_Si": 0.2, "share_of_its_oxygens_on_Hf": 0.55}}, "Si_O_Si_bridges": 43, "oxygens_on_one_Si": 10, "O_O_bonds": 0}, "HSE06_on_that_structure": {"vacuum_step_hafnia_less_silica_eV": -2.118, "slab_gap_eV": 3.993}, "structure_from_the_learned_potentials": {"cell_angstrom": [10.5, 10.5, 30.0], "elements": "O Si Si O O Si Si O O Si O O Si O O O O O Si O O O O O O O O O Si O O Si O O O Si Si O O O Si O O O Si O O Si O O Si Si Si O Si O O O O Si O O Si Si Si O Si Si O O O O Hf Hf O Hf Hf O O O Hf Hf O O O O O O O O O O Hf O O O Hf Hf Hf O O O O O O Hf O Hf O O O O O O O O O Hf Hf Hf O O O Hf O O O Hf O O Hf Hf Hf O O Hf O O Hf O O Hf O Hf Ga O O O In In O O O In O Ga Ga Ga O O Ga In O O O O O In Ga In O O O O", "tags": "100010111110100100110000101010101110111100001000010111000110101000100110121112112212122212122221121221112221121211222221211111121211212222111122111111111111111111111111111111", "positions_angstrom": [[10.383, 0.199, 9.81], [2.773, 7.508, 6.099], [5.548, 6.995, 6.903], [3.584, 1.217, 7.844], [2.782, 1.97, 10.319], [3.217, 6.475, 8.609], [8.857, 4.038, 9.773], [8.75, 3.253, 16.079], [4.5, 10.427, 10.03], [5.007, 9.47, 11.288], [8.593, 2.53, 9.114], [2.497, 7.604, 7.698], [2.144, 2.422, 11.759], [8.548, 8.969, 5.941], [0.393, 4.509, 6.677], [0.914, 9.703, 12.031], [6.854, 7.806, 7.415], [10.115, 5.268, 9.04], [4.054, 1.398, 9.459], [6.288, 10.216, 12.01], [9.142, 8.653, 8.511], [6.147, 5.694, 6.141], [2.276, 0.732, 5.711], [8.913, 0.657, 7.478], [9.313, 3.971, 11.327], [10.33, 0.14, 5.334], [0.607, 1.827, 11.704], [8.212, 4.478, 7.385], [10.44, 0.417, 11.398], [4.796, 1.503, 5.561], [7.482, 4.436, 13.36], [2.027, 4.667, 6.631], [3.136, 6.755, 10.179], [8.992, 0.117, 12.021], [5.264, 2.461, 9.897], [0.05, 9.358, 8.931], [5.789, 3.996, 9.608], [2.816, 1.458, 12.928], [7.551, 2.156, 12.088], [1.584, 7.148, 12.317], [6.69, 4.342, 6.842], [7.545, 0.778, 5.217], [4.416, 7.71, 5.946], [2.776, 3.269, 6.221], [7.523, 0.626, 11.525], [5.593, 3.934, 7.984], [2.401, 5.958, 5.663], [9.656, 5.201, 7.493], [9.346, 6.672, 6.882], [7.307, 4.535, 9.882], [8.824, 0.057, 5.946], [10.013, 3.743, 15.138], [0.517, 8.042, 11.603], [0.613, 8.23, 9.989], [1.202, 10.078, 6.039], [2.55, 5.073, 8.119], [4.798, 6.534, 8.263], [9.628, 7.774, 12.373], [4.983, 5.084, 10.445], [6.364, 1.635, 5.974], [9.7, 3.036, 13.708], [6.475, 1.238, 7.557], [8.48, 3.411, 12.634], [3.366, 1.736, 6.328], [7.773, 1.135, 8.54], [0.888, 9.844, 7.629], [4.526, 6.537, 11.059], [8.456, 7.984, 7.207], [6.737, 3.186, 5.729], [4.215, 6.217, 12.588], [7.441, 0.382, 9.9], [1.851, 8.677, 5.445], [4.703, 3.379, 20.613], [4.566, 2.163, 24.357], [10.142, 0.729, 17.387], [8.009, 3.26, 20.596], [1.168, 8.426, 20.594], [2.814, 1.014, 24.781], [0.554, 4.16, 18.945], [6.396, 7.394, 20.485], [2.812, 10.08, 23.253], [6.318, 10.079, 23.252], [7.924, 7.304, 15.128], [4.565, 3.416, 22.775], [3.747, 2.589, 18.841], [6.317, 8.706, 24.722], [9.816, 8.705, 24.733], [8.076, 8.668, 22.77], [6.274, 1.461, 17.447], [2.813, 6.267, 24.782], [1.984, 5.872, 14.559], [4.565, 0.691, 22.966], [9.813, 4.825, 23.258], [8.065, 5.944, 22.962], [6.316, 1.014, 24.78], [2.8, 9.704, 21.128], [8.049, 8.537, 20.593], [4.565, 7.413, 24.354], [1.949, 2.776, 17.899], [1.057, 8.667, 22.77], [8.068, 3.418, 22.773], [8.078, 4.726, 19.204], [6.233, 2.055, 20.281], [1.268, 1.738, 19.521], [1.064, 0.694, 22.965], [2.812, 4.826, 23.26], [4.564, 5.941, 22.967], [0.796, 3.264, 20.749], [8.347, 7.268, 18.5], [6.317, 3.455, 24.728], [4.865, 4.779, 19.176], [8.067, 0.694, 22.962], [2.636, 4.846, 17.562], [0.766, 9.519, 18.931], [1.064, 3.416, 22.778], [2.811, 8.706, 24.722], [6.315, 6.266, 24.78], [8.067, 2.161, 24.355], [6.315, 4.827, 23.257], [8.394, 1.591, 17.032], [4.566, 8.666, 22.77], [4.807, 9.895, 19.076], [3.709, 3.323, 15.788], [1.21, 9.774, 16.759], [9.857, 9.82, 21.112], [9.788, 4.653, 21.119], [2.952, 7.225, 20.851], [8.067, 7.413, 24.353], [8.012, 10.004, 19.082], [9.811, 3.453, 24.731], [9.987, 0.605, 19.525], [4.55, 8.578, 20.668], [1.062, 7.414, 24.354], [2.766, 4.356, 20.893], [9.812, 6.262, 24.782], [9.815, 10.075, 23.255], [9.815, 1.01, 24.783], [1.063, 5.942, 22.966], [2.973, 5.892, 19.297], [6.337, 4.417, 21.212], [6.339, 9.863, 21.138], [9.798, 5.873, 19.388], [2.815, 3.456, 24.733], [1.064, 2.16, 24.36], [6.073, 0.042, 15.949], [0.948, 3.382, 15.858], [9.73, 7.329, 20.771], [4.966, 0.658, 14.783], [9.924, 7.291, 14.341], [7.464, 5.314, 15.179], [7.922, 10.481, 15.892], [6.274, 5.024, 16.845], [1.854, 10.199, 14.769], [6.478, 6.09, 18.786], [5.987, 8.874, 16.745], [4.413, 8.741, 17.634], [2.46, 10.069, 13.072], [2.43, 4.694, 15.746], [4.454, 7.254, 18.763], [2.777, 8.679, 17.008], [2.511, 5.656, 12.82], [3.145, 1.449, 15.042], [10.278, 8.504, 16.041], [2.208, 3.95, 12.18], [9.724, 2.056, 21.063], [2.268, 1.093, 16.934], [8.532, 2.069, 18.951], [5.123, 3.354, 17.361], [6.328, 0.425, 19.389], [8.225, 8.532, 16.767], [9.729, 5.334, 15.102], [1.14, 6.789, 19.157], [5.392, 7.926, 10.842], [3.834, 9.262, 12.356]]}, "structure_after_r2SCAN": {"cell_angstrom": [10.5, 10.5, 30.0], "elements": "O Si Si O O Si Si O O Si O O Si O O O O O Si O O O O O O O O O Si O O Si O O O Si Si O O O Si O O O Si O O Si O O Si Si Si O Si O O O O Si O O Si Si Si O Si Si O O O O Hf Hf O Hf Hf O O O Hf Hf O O O O O O O O O O Hf O O O Hf Hf Hf O O O O O O Hf O Hf O O O O O O O O O Hf Hf Hf O O O Hf O O O Hf O O Hf Hf Hf O O Hf O O Hf O O Hf O Hf Ga O O O In In O O O In O Ga Ga Ga O O Ga In O O O O O In Ga In O O O O", "tags": "100010111110100100110000101010101110111100001000010111000110101000100110121112112212122212122221121221112221121211222221211111121211212222111122111111111111111111111111111111", "positions_angstrom": [[10.347, 0.189, 9.808], [2.773, 7.508, 6.099], [5.548, 6.995, 6.903], [3.584, 1.217, 7.844], [2.765, 1.953, 10.281], [3.217, 6.475, 8.609], [8.849, 4.038, 9.754], [8.683, 3.167, 16.022], [4.497, 10.41, 9.999], [4.997, 9.434, 11.24], [8.583, 2.522, 9.114], [2.497, 7.604, 7.698], [2.123, 2.387, 11.717], [8.548, 8.969, 5.941], [0.393, 4.509, 6.677], [0.85, 9.669, 12.003], [6.854, 7.806, 7.415], [10.115, 5.268, 9.04], [4.052, 1.387, 9.443], [6.264, 10.173, 11.986], [9.142, 8.653, 8.511], [6.147, 5.694, 6.141], [2.276, 0.732, 5.711], [8.913, 0.657, 7.478], [9.293, 3.946, 11.306], [10.33, 0.14, 5.334], [0.582, 1.808, 11.68], [8.212, 4.478, 7.385], [10.4, 0.403, 11.393], [4.796, 1.503, 5.561], [7.404, 4.387, 13.275], [2.027, 4.667, 6.631], [3.128, 6.738, 10.183], [8.956, 0.112, 12.025], [5.259, 2.444, 9.889], [0.05, 9.358, 8.931], [5.783, 3.981, 9.604], [2.782, 1.385, 12.858], [7.483, 2.128, 12.012], [1.549, 7.148, 12.312], [6.69, 4.342, 6.842], [7.545, 0.778, 5.217], [4.416, 7.71, 5.946], [2.776, 3.269, 6.221], [7.49, 0.589, 11.493], [5.593, 3.934, 7.984], [2.401, 5.958, 5.663], [9.656, 5.201, 7.493], [9.346, 6.672, 6.882], [7.298, 4.532, 9.874], [8.824, 0.057, 5.946], [9.929, 3.655, 15.065], [0.481, 8.018, 11.552], [0.641, 8.218, 9.95], [1.202, 10.078, 6.039], [2.55, 5.073, 8.119], [4.798, 6.534, 8.263], [9.574, 7.708, 12.269], [4.975, 5.067, 10.444], [6.364, 1.635, 5.974], [9.599, 2.936, 13.65], [6.475, 1.238, 7.557], [8.416, 3.365, 12.566], [3.366, 1.736, 6.328], [7.773, 1.135, 8.54], [0.888, 9.844, 7.629], [4.526, 6.52, 11.05], [8.456, 7.984, 7.207], [6.737, 3.186, 5.729], [4.198, 6.205, 12.581], [7.436, 0.344, 9.875], [1.851, 8.677, 5.445], [4.614, 3.221, 20.483], [4.473, 1.993, 24.22], [10.057, 0.602, 17.258], [7.922, 3.111, 20.455], [1.076, 8.279, 20.457], [2.722, 0.845, 24.644], [0.453, 4.015, 18.815], [6.309, 7.252, 20.364], [2.719, 9.91, 23.116], [6.225, 9.909, 23.115], [7.863, 7.225, 14.98], [4.472, 3.246, 22.638], [3.668, 2.466, 18.719], [6.224, 8.536, 24.585], [9.722, 8.535, 24.596], [7.983, 8.498, 22.633], [6.197, 1.331, 17.322], [2.72, 6.097, 24.645], [1.926, 5.815, 14.495], [4.472, 0.521, 22.829], [9.72, 4.655, 23.121], [7.972, 5.774, 22.825], [6.223, 0.844, 24.643], [2.709, 9.576, 20.989], [7.961, 8.393, 20.453], [4.472, 7.244, 24.216], [1.872, 2.648, 17.776], [0.964, 8.498, 22.633], [7.974, 3.248, 22.636], [7.989, 4.588, 19.078], [6.142, 1.909, 20.128], [1.187, 1.605, 19.393], [0.971, 0.525, 22.827], [2.719, 4.657, 23.123], [4.471, 5.771, 22.83], [0.706, 3.124, 20.616], [8.268, 7.136, 18.368], [6.224, 3.286, 24.591], [4.783, 4.646, 19.061], [7.974, 0.524, 22.824], [2.52, 4.746, 17.471], [0.691, 9.391, 18.806], [0.971, 3.246, 22.64], [2.718, 8.537, 24.584], [6.222, 6.096, 24.643], [7.974, 1.991, 24.218], [6.222, 4.658, 23.12], [8.317, 1.469, 16.904], [4.473, 8.496, 22.633], [4.717, 9.762, 18.925], [3.601, 3.219, 15.732], [1.137, 9.647, 16.64], [9.763, 9.673, 20.969], [9.7, 4.506, 20.986], [2.874, 7.097, 20.728], [7.974, 7.244, 24.216], [7.917, 9.858, 18.93], [9.718, 3.283, 24.594], [9.912, 0.474, 19.395], [4.458, 8.45, 20.52], [0.969, 7.244, 24.217], [2.676, 4.215, 20.773], [9.719, 6.092, 24.645], [9.722, 9.906, 23.118], [9.722, 0.84, 24.646], [0.97, 5.772, 22.829], [2.9, 5.758, 19.194], [6.248, 4.253, 21.076], [6.248, 9.724, 20.997], [9.713, 5.735, 19.258], [2.722, 3.286, 24.596], [0.971, 1.991, 24.222], [6.002, -0.076, 15.81], [0.866, 3.286, 15.768], [9.627, 7.174, 20.647], [4.902, 0.603, 14.673], [9.887, 7.19, 14.229], [7.388, 5.252, 15.089], [7.846, 10.368, 15.754], [6.188, 4.901, 16.728], [1.783, 10.109, 14.672], [6.393, 5.951, 18.66], [5.904, 8.758, 16.604], [4.329, 8.597, 17.482], [2.424, 9.984, 12.992], [2.334, 4.605, 15.66], [4.368, 7.124, 18.632], [2.689, 8.522, 16.864], [2.486, 5.636, 12.763], [3.071, 1.358, 14.954], [10.194, 8.388, 15.944], [2.196, 3.913, 12.152], [9.64, 1.908, 20.933], [2.195, 0.965, 16.835], [8.439, 1.918, 18.828], [5.057, 3.224, 17.249], [6.241, 0.283, 19.233], [8.138, 8.426, 16.643], [9.664, 5.247, 15.016], [1.055, 6.652, 19.058], [5.404, 7.894, 10.81], [3.803, 9.196, 12.276]]}, "run_times": ["melt and quench of 2 cells with the learned potential PET-MAD, 64 runs (174 atoms): 2,272 to 5,808 s each on 4 vCPUs (AMD EPYC, Intel Xeon).", "r²SCAN relaxation, 127 runs (174 atoms): 98 to 1,355 s each on 16 vCPUs (AMD EPYC, Intel Xeon).", "HSE06 single point, 4 runs (174 atoms): 565 to 763 s each on 16 vCPUs (AMD EPYC)."]}